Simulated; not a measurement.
{"formula": "AgNi2F6", "space_group": "P-1", "property": "effective masses", "method": {"name": "r²SCAN+U without spin–orbit coupling or phonons, as the bare bands' conductivity masses, averaged over each edge's carriers at 300 K", "program": "The DFT code and BoltzTraP2 26.3.1"}, "notes": ["A carrier's mass is the harmonic mean over directions.", "The distance to the next band is the least at one k-point, among the states within 0.1 eV of the edge.", "A density-of-states mass is that of one band with both spins which would hold as many carriers.", "The moments are held in their order, which a real crystal may have lost at 300 K. Another order, even of nearly the same energy, can halve or double a heavy mass.", "These masses can depend strongly on the U, and with the same U two codes differed by a quarter in one of our tests. Real carriers in such a crystal may hop as small polarons, which are left out.", "Coordinates of k are in the reciprocal axes of the conventional cell.", "The remaining notes are on the crystal's structure and ground state.", "r²SCAN+U can choose the wrong magnetic order, or give one to a crystal that really has none."], "caution": "Some of these results are doubtful; see the notes after them.", "values": {"electron_mass_mₑ": 3.9, "electron_masses_by_direction_mₑ": {"at 5° from b": 2.5, "at 10° from the normal to the bc plane": 3.5, "at 14° from the normal to the ab plane": 13}, "electron_density_of_states_mass_mₑ": 2.3, "effective_density_of_conduction_states_at_300_K_per_cm3": 8.6e+19, "conduction_bottom_at": "zone-boundary point k = (0.5, 0, 0)", "distance_to_the_next_conduction_band_of_its_spin_eV": 0.17, "distance_to_the_conduction_bottom_of_the_other_spin_eV": 0.25, "hole_mass_mₑ": 5.7, "hole_masses_by_direction_mₑ": {"at 7° from [10−1]": 2.5, "at 34° from [1−10]": 14, "at 19° from the normal to the ac plane": 17}, "hole_density_of_states_mass_mₑ": 3.4, "effective_density_of_valence_states_at_300_K_per_cm3": 1.6e+20, "valence_top_at": "Γ", "distance_to_the_next_valence_band_of_its_spin_eV": 0.08, "distance_to_the_valence_top_of_the_other_spin_eV": 0.21}, "structure": {"cell": {"a": 4.653, "b": 9.117, "c": 9.235, "alpha": 119.06, "beta": 93.68, "gamma": 90.02}, "sites": [["Ag", "1a", 0, 0, 0], ["Ag", "2i", 0.4994, 0.6677, 0.3344], ["Ni", "2i", 0.0001, 0.9992, 0.3359], ["Ni", "2i", 0.0123, 0.6597, 0.6631], ["Ni", "2i", 0.0126, 0.656, 0.9953], ["F", "2i", 0.208, 0.1273, 0.8943], ["F", "2i", 0.2149, 0.1266, 0.2427], ["F", "2i", 0.219, 0.4494, 0.2324], ["F", "2i", 0.2218, 0.7944, 0.5838], ["F", "2i", 0.2282, 0.4491, 0.9129], ["F", "2i", 0.2286, 0.1045, 0.557], ["F", "2i", 0.2322, 0.7885, 0.2272], ["F", "2i", 0.2332, 0.4476, 0.5513], ["F", "2i", 0.2402, 0.7411, 0.8763]], "relaxed_in": "r²SCAN+U (U = 2.4 eV on Ni)", "starting_structure": "a calculated one from the Alexandria database"}, "ground_state": {"method": "r²SCAN+U", "program": "dft", "energy_above_hull_meV_per_atom": 75, "magnetic_order": "ferrimagnetic", "kind_of_order_is_decided_in_this_method": false}, "notes_on_the_results": {"notes": ["The gap of these bands, 0.40 eV, is well under HSE06's, 1.92, but HSE06 can overstate the gaps of such compounds, so either may be the nearer.", "The real crystal may be a metal, without these band edges.", "The remaining notes are on the crystal's structure and ground state.", "The crystal's relaxation began in space group P-3m1 with 27 atoms in the primitive cell, and didn't keep that symmetry.", "Another structure of this formula, one from Alexandria in space group P4_2/mnm, lies 32 meV per atom below the crystal.", "The magnetic order is undecided, since the states that were compared may fill their orbitals differently.", "The crystal has moments on Ag, which has no U, and in our tests on such compounds the gap in r²SCAN+U was typically a third of HSE06's."], "on_the_method": {"known_error": "We have no test on magnets or on bands as narrow as its electrons' and holes', whose masses depend strongly on the functional and the U, and whose real carriers often hop as small polarons."}}, "run_times": {"this_property": ["r²SCAN+U single point with band energies, 8 runs (27 atoms, 112 k-points, spin-polarised): from 54 s (bands at 7 k-points) to 2.6 min (bands at 160 k-points) on 16 vCPUs (Intel Xeon), summing to 14 min.", "BoltzTraP2, band interpolation and Boltzmann transport (27 atoms, 9 bands, 362 irreducible k-points): 8 s on 4 vCPUs (AMD EPYC).", "Together these used 3.8 vCPU-hours."]}}